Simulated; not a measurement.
{"formula": "W3Se2S4", "space_group": "P3m1", "property": "orbital make-up of the electronic states", "method": {"name": "r²SCAN+rVV10, with Löwdin's projections of the states", "program": "our DFT code", "known_error": "In our tests on 61 crystals, our DFT code and VASP agreed within 0.05 eV on a centre and 1 point on a share nine times in ten, but another choice of orbitals often changes a share by 10 to 60% of itself, and typically moves a centre by 0.1 eV, or by 0.3 for an early metal's d and 0.7 for a metal's p."}, "notes": ["Our DFT code projects the states on free atoms' orbitals, made orthogonal by Löwdin's method, and our own script averages over energy, so counts and shares are approximate.", "A shell's centre is the mean energy of the middle 80% of its filled states, over all its element's atoms, and its marks are the means around their 10% and 90% points. Its count includes its share of the bonds, so a formally empty shell has one too.", "Energies are from the valence-band top, and states are counted down to −17 eV. A shell may have gaps between its marks, so its centre is a mean and needn't be a level. Weight in a distant band can pull a mark far out, and the centre too.", "The shares of the highest filled and the lowest empty state are means over any states that are degenerate with them. Those within 0.3 eV can differ, since a flatter band nearby can outweigh that state.", "The rest of the states lies in shells that aren't named, such as most elements' outer s, or in no orbital, as between the atoms. Most metals' empty p shells aren't projected on, so their neighbours' counts and shares take in part of that weight.", "These states are calculated without spin–orbit coupling, which would split Se 4p and W 5d.", "The remaining notes are on the crystal's structure and ground state.", "With spin–orbit coupling a gap in r²SCAN+rVV10 is usually too narrow, so it needn't be nearer the real one than the gap without."], "caution": "The crystal's structure or ground state is in some doubt; see the notes after the results.", "structure": {"cell": {"a": 3.21, "c": 19.662}, "sites": [["W", "1a", 0, 0, 0], ["W", "1a", 0, 0, 0.3569], ["W", "1b", "1/3", "2/3", 0.6729], ["Se", "1b", "1/3", "2/3", 0.0864], ["Se", "1b", "1/3", "2/3", 0.9136], ["S", "1a", 0, 0, 0.5941], ["S", "1a", 0, 0, 0.7517], ["S", "1b", "1/3", "2/3", 0.2781], ["S", "1b", "1/3", "2/3", 0.4357]], "relaxed_in": "r²SCAN+rVV10", "starting_structure": "a calculated one from the Alexandria database"}, "values": {"filled_shells": {"W 5d": {"electrons_per_atom": 4.9, "centre_eV": -3.65, "lower_mark_eV": null, "upper_mark_eV": -1.0}, "Se 4p": {"electrons_per_atom": 4.2, "centre_eV": -3.52, "lower_mark_eV": -6.1, "upper_mark_eV": -1.1}, "S 3p": {"electrons_per_atom": 4.3, "centre_eV": -4.26, "lower_mark_eV": -6.7, "upper_mark_eV": -2.1}}, "shares_within_0.3_eV_of_the_valence_band_top_percent": {"W 5d": 70, "Se 4p": 17, "S 3p": 8, "the rest": 5}, "shares_within_0.3_eV_of_the_conduction_band_bottom_percent": {"W 5d": 70, "S 3p": 18, "Se 4p": 3, "the rest": 10}, "shares_of_the_highest_filled_state_percent": {"W 5d": 62, "S 3p": 24, "Se 4p": 7, "the rest": 7}, "shares_of_the_lowest_empty_state_percent": {"W 5d": 82, "S 3p": 6, "the rest": 12}}, "ground_state": {"method": "r²SCAN+rVV10", "program": "our DFT code", "energy_above_hull_meV_per_atom": 20, "magnetic_order": "none"}, "notes_on_the_results": {"notes": ["Part of W 5d lies far down, among the s bands, which pull its lower mark down to −9.2 eV, so that isn't given as a value.", "The remaining notes are on the crystal's structure and ground state.", "At its size, the gap in r²SCAN+rVV10 is typically 20 to 40% too narrow, by our tests, and can be under half the real one."]}, "run_times": {"this_property": ["Our DFT code, r²SCAN+rVV10 single point with density of states (9 atoms, 243 k-points, 1,200-point k-mesh for the density of states): 17 s on 16 vCPUs (AMD EPYC)."]}}